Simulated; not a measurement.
{"formula": "RaSr2Bi2", "space_group": "P-3m1", "property": "spin–orbit splittings at the band edges", "method": {"name": "r²SCAN with spin–orbit coupling", "program": "dft", "known_error": "In our tests on 11 semiconductors with no atom heavier than tellurium, r²SCAN's split-off energies were typically 5% under the measured ones (in Carrier and Wei, arXiv:cond-mat/0403409), while its gaps are usually too narrow, and its spin splittings have had only one test against measurement (Sakano et al., arXiv:1205.3005)."}, "notes": ["The bands, and so the gap, were made self-consistent with spin–orbit coupling, with no atom moved.", "The crystal has an inversion, which with time reversal keeps every level twofold, so no band's spins are split.", "The remaining notes are on the crystal's structure and ground state.", "Nearly all the compounds of Ra from which the hull is built are copies of like elements' compounds, so a missing competing phase is likelier than usual.", "Without spin–orbit coupling, the gap in r²SCAN+rVV10 of a compound of Pb, Bi or Po can be far wider than the real one, as it is in PbTe and Bi₂Te₃.", "With spin–orbit coupling a gap in r²SCAN+rVV10 is usually too narrow, so it needn't be nearer the real one than the gap without."], "caution": "Some of these results are doubtful; see the notes after them.", "structure": {"cell": {"a": 5.526, "c": 8.632}, "sites": [["Ra", "1a", 0, 0, 0], ["Sr", "2d", "1/3", "2/3", 0.3557], ["Bi", "2d", "1/3", "2/3", 0.7584]], "relaxed_in": "r²SCAN+rVV10", "starting_structure": "a guess, made by putting other elements into another crystal's structure, with its cell estimated from like compounds, by learned potentials and a fit to DFT's volumes"}, "values": {"r²SCAN_gap_without_the_coupling_eV": 1.32, "r²SCAN_gap_with_the_coupling_eV": 1.0, "valence_top_at": "Γ", "conduction_bottom_at": "Γ", "valence_spin_splitting_meV": 0, "valence_spin_splitting_coefficient_α_eV_Å": 0, "conduction_spin_splitting_meV": 0, "conduction_spin_splitting_coefficient_α_eV_Å": 0}, "ground_state": {"method": "r²SCAN+rVV10", "program": "dft", "energy_above_hull_meV_per_atom": 0, "magnetic_order": "none"}, "notes_on_the_results": {"notes": ["Without the coupling, the valence edge at Γ has three levels within 333 meV. With it, the second pair of levels there lies 251 meV lower than the first, and the third 609 meV lower. The closest fit to one threefold level has a split-off energy of 420 meV. That doesn't count as a value, since levels so far apart may be unrelated, and fit by chance.", "Without the coupling, the conduction edge isn't a threefold level that lies clear of the other bands, so it gets no split-off energy."]}, "run_times": {"this_property": ["r²SCAN single point, 2 runs (5 atoms): 5 s (48 k-points) and 13 s (240 k-points) on 4 vCPUs (Intel Xeon).", "r²SCAN single point with band energies, 3 runs (5 atoms, 48 k-points): from 7 s (bands at 10 k-points) to 12 s (bands at 19 k-points) on 4 vCPUs (Intel Xeon), summing to 31 s.", "r²SCAN+SOC single point with band energies (5 atoms, 48 k-points, with a search for the band edges over many further k-points): 43 s on 16 vCPUs (AMD EPYC).", "Together these used 15 vCPU-minutes."]}}